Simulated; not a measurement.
{"formula": "Pt8In2P", "space_group": "P4/mmm", "property": "relaxed structure and formation energy", "method": {"name": "r²SCAN", "program": "our DFT code", "known_error": "On alloys and other crystals with few anions or none in our tests, it missed measured formation enthalpies by 0.05 eV per atom and volumes by 1.5% on average. Its competing phases and elements may have used any of our builds. Put on one zero, their energies agreed within 0.13 meV per atom in nine of ten, but about one magnetic run in fifty ended in another state."}, "notes": ["A learned potential took the relaxation's first steps, and DFT finished it. No distortion of lower symmetry was looked for, except any that an order of spins or orbitals brings, so the crystal may be unstable against one.", "The values with spin–orbit coupling rest on a further run, with no atom moved. All the others leave it out. In our tests on six compounds, our DFT code and VASP differed by 0.01 eV per atom on average in the coupling's effect on the formation energy.", "The hull is built from a list of measured and predicted phases of these elements, in the same method. Most of those were relaxed by a learned potential and then loosely by DFT, which in a few left the potential's cell as it was.", "In our tests the cohesive energies of 22 transition metals missed by 0.4 eV per atom on average, and a compound carries its elements' errors in proportion.", "The states at the Fermi level are averaged over about 0.1 eV.", "A label such as Pt1 counts that element's sites, in the structure's order.", "Our list of phases has no other structure of this formula, so none was compared."], "structure": {"cell": {"a": 3.97, "c": 11.106}, "sites": [["Pt", "2e", 0, 0.5, 0.5], ["Pt", "2g", 0, 0, 0.3169], ["Pt", "4i", 0, 0.5, 0.1281], ["In", "2h", 0.5, 0.5, 0.316], ["P", "1a", 0, 0, 0]], "relaxed_in": "r²SCAN", "before_relaxation": {"source": "a calculated one, made by putting other elements into a structure from the Materials Project or the Crystallography Open Database and relaxing it with the learned potential PET-OMat", "space_group": "P4/mmm", "cell": {"a": 4.006, "c": 11.171}, "sites": [["Pt", "2e", 0, 0.5, 0.5], ["Pt", "2g", 0, 0, 0.3169], ["Pt", "4i", 0, 0.5, 0.1271], ["In", "2h", 0.5, 0.5, 0.3152], ["P", "1a", 0, 0, 0]]}}, "values": {"formation_energy_eV_per_atom": -0.483, "energy_above_hull_meV_per_atom": 0, "cohesive_energy_eV_per_atom": 5.36, "band_gap_eV": 0.0, "states_at_fermi_level_per_eV_per_atom": 0.45, "unenhanced_sommerfeld_coefficient_mJ_per_K2_per_mol_of_atoms": 1.06, "density_g_per_cm3": 17.28, "volume_Å3_per_atom": 15.91, "magnetic_order": "none", "formation_energy_with_spin_orbit_eV_per_atom": -0.445, "band_gap_with_spin_orbit_eV": 0.0, "states_at_fermi_level_with_spin_orbit_per_eV_per_atom": 0.38, "dimensions_of_bonding": 3, "is_polar": false, "nearest_neighbours_Å": {"Pt–P": 2.44, "Pt–In": 2.81, "Pt–Pt": 2.81}, "neighbours": {"Pt1": "8 Pt (4 at 2.81 and 4 at 2.84 Å) and 4 In at 2.85 Å [cuboctahedron]", "Pt2": "4 In at 2.81 Å and 8 Pt (4 at 2.84 and 4 at 2.89 Å) [cuboctahedron]", "Pt3": "2 P at 2.44 Å (109° apart), 7 Pt (4 at 2.81, 1 at 2.85 and 2 at 2.89 Å) and 2 In at 2.88 Å", "In": "12 Pt (4 at 2.81, 4 at 2.85 and 4 at 2.88 Å) [cuboctahedron]", "P": "8 Pt at 2.44 Å [PPt₈ cube]"}, "shortest_distances_of_other_pairs_Å": {"In–In": 3.97}, "lowest_mixture_of_other_formulas": [{"formula": "Pt5InP", "space_group": "P4/mmm", "share_of_atoms": 0.636, "formation_energy_eV_per_atom": -0.511, "structure_is_from": "the Materials Project"}, {"formula": "Pt3In", "space_group": "Pm-3m", "share_of_atoms": 0.364, "formation_energy_eV_per_atom": -0.433, "structure_is_from": "the Materials Project"}], "energy_above_that_mixture_meV_per_atom": 0}, "notes_on_the_results": {"notes": ["The formation energy is relative to fcc Pt, tetragonal In and black P (measured enthalpies usually start from red P or else from white P, which lies higher).", "The relaxed crystal is itself among the listed phases, one built by analogy with a form of Pt₈In₂As.", "No lower state came from starting with parallel spins."]}, "run_times": {"relaxation_and_ground_state": ["Our DFT code, r²SCAN single point, 5 runs (11 atoms): from 9 s (196 k-points, light settings) to 18 s (486 k-points) on 4 vCPUs (AMD EPYC), summing to 70 s.", "Our DFT code, r²SCAN relaxation, 2 runs (11 atoms): 7 s (486 k-points, 4 steps) and 10 s (256 k-points, 5 steps) on 16 vCPUs (AMD EPYC).", "Our DFT code, r²SCAN single point with band energies (11 atoms, 256 k-points, bands at 126 k-points): 10 s on 16 vCPUs (AMD EPYC).", "Our DFT code, r²SCAN single point with density of states (11 atoms, 150 k-points, 1,200-point k-mesh for the density of states): 9 s on 16 vCPUs (AMD EPYC).", "Our DFT code, r²SCAN+SOC single point with density of states (11 atoms, 150 k-points, 1,200-point k-mesh for the density of states): 34 s on 16 vCPUs (AMD EPYC).", "Together these used 23 vCPU-minutes."]}}